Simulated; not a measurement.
{"formula": "CaNi3", "space_group": "R-3m", "property": "surface energy and work function", "of": {"face": "(1 0 -1 1)", "terminations": ["Ca, with Ni at 0.35 Å beneath it as cut", "Ni, with Ca at 0.24 Å beneath it as cut"]}, "method": {"name": "r²SCAN on a slab", "program": "dft", "known_error": "In our r²SCAN tests on four faces of Fe and Ni, work functions were 0.25 to 1.0 eV too low, and Fe's mean surface energy matched measurement; other magnets' are untested."}, "notes": ["The slab was started in the crystal's magnetic order, and no other was tried at the face.", "The surface stress is rough: in our test on one face of a metal, it went from 0.8 to 1.9 N/m with the mesh and the thickness.", "The moments are sizes, for each element's outermost atoms, however deep those lie. Each is within a sphere whose radius is about 0.4 of its atom's shortest bond, so a change in that bond at the face changes the value by that alone.", "The slab's two sides differ, so its energy and stress are their means, and any pair of numbers is in the order of the terminations.", "The slab is bare and stoichiometric. A learned potential (PET-OMat) chose its cut and starting positions, from which r²SCAN relaxed it, with its middle held. A reconstruction may have been missed, and no other thickness was tried.", "The remaining notes are on the crystal's structure and ground state.", "r²SCAN can give a metal moments that are too large, or that the real one lacks, and can choose the wrong order."], "caution": "The crystal's structure or ground state is in some doubt; see the notes after the results.", "values": {"mean_surface_energy_J_per_m2": 1.45, "work_function_eV": [2.7, 3.16], "mean_tensile_surface_stress_averaged_over_directions_N_per_m": 2.2, "outer_atoms_move_out_from_slab_middle_A": [{"Ca": -0.08}, {"Ni": -0.2}], "moment_within_spheres_of_topmost_atoms_μB": [{"Ni": 0.47}, {"Ni": 0.67}], "their_moment_within_spheres_in_the_crystal_μB": [{"Ni": 0.44}, {"Ni": 0.44}]}, "structure": {"cell": {"a": 4.95, "c": 24.049}, "sites": [["Ca", "3a", 0, 0, 0], ["Ca", "6c", 0, 0, 0.1402], ["Ni", "3b", 0, 0, 0.5], ["Ni", "6c", 0, 0, 0.3322], ["Ni", "18h", 0.1654, 0.8346, 0.4137]], "relaxed_in": "r²SCAN", "starting_structure": "a calculated one from the Materials Project", "slab": {"atoms": 36, "thickness_A": 12.7, "surface_cell": {"a": 4.95, "b": 8.51, "gamma": 106.9}}}, "ground_state": {"method": "r²SCAN", "program": "dft", "energy_above_hull_meV_per_atom": 0, "magnetic_order": "ferromagnetic", "kind_of_order_is_decided_in_this_method": false}, "notes_on_the_results": {"notes": ["The cut breaks 42.2 Ca–Ni (2.86 to 3.14 Å), 17.4 Ni–Ni (2.39 to 2.86 Å) and 7.4 Ca–Ca (3.13 to 3.37 Å) bonds per nm², for the two new faces together.", "Another cut of this face gives 1.44 J/m².", "The remaining notes are on the crystal's structure and ground state.", "The magnetic order is undecided, since the lowest states are too close to rank with confidence."]}, "run_times": {"this_property": ["The learned potential PET-OMat, first guess at the structure, which DFT may not use (12 atoms): 13 s on 4 vCPUs (AMD EPYC).", "The learned potential PET-OMat, screening and relaxations of candidate slabs, 3 runs (at most 96 atoms): from 74 s (1 face) to 3.3 min (13 faces) on 16 vCPUs, summing to 6.0 min.", "r²SCAN relaxation in a fixed cell, 2 runs (spin-polarised, cell with vacuum, 4 steps): 42 s (24 atoms, 64 k-points) and 3.1 min (48 atoms, 40 k-points) on 16 vCPUs (AMD EPYC).", "r²SCAN single point, 2 runs (24 atoms, spin-polarised): 5 s (121 k-points, cell with vacuum) and 11 s (693 k-points) on one H100 GPU.", "r²SCAN single point, 4 runs (spin-polarised): from 48 s (12 atoms, 1,089 k-points) to 2.4 min (48 atoms, 77 k-points, cell with vacuum) on 16 vCPUs (AMD EPYC), summing to 7.0 min.", "r²SCAN relaxation in a fixed cell, 3 runs (spin-polarised, cell with vacuum, 4 steps): from 1.8 min (36 atoms, 40 k-points) to 5.7 min (72 atoms, 20 k-points) on 16 vCPUs (AMD EPYC), summing to 12 min.", "r²SCAN single point, 4 runs (spin-polarised): from 1.9 min (36 atoms, 77 k-points, cell with vacuum) to 8.8 min (72 atoms, 42 k-points, cell with vacuum) on 16 vCPUs (AMD EPYC), summing to 18 min.", "Together these used 12 vCPU-hours and 16 s of an H100.", "These runs were for 5 cuts of its faces together."]}}